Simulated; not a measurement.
{"formula": "HfC", "space_group": "Fm-3m", "property": "relaxed structure and ground state", "method": {"name": "vdW-DF3-opt2", "program": "VASP 6.6.1", "in_general": "The crystal is relaxed with density functional theory in VASP, a plane-wave PAW code, using vdW-DF3-opt2, a nonlocal van der Waals functional, with spin. DFT starts from a learned potential's guess (PET-MAD or PET-OMat) where that lies near the starting structure, and from the starting structure too where the guess goes far. A few collinear magnetic orders are tried wherever a moment survives, and the relaxation keeps the starting symmetry unless such an order lowers it. All this is at 0 K, for perfectly ordered crystals, without zero-point energy, spin–orbit coupling or a Hubbard U. VASP gives the energies, forces and stresses, and our own optimiser moves the atoms and the cell, with the stress corrected for the finite cutoff."}, "structure": {"cell": {"a": 4.63}, "sites": [["Hf", "4a", 0, 0, 0], ["C", "4b", 0.5, 0.5, 0.5]], "relaxed_in": "vdW-DF3-opt2", "starting_structure": "a calculated one from the Materials Project", "before_relaxation": {"space_group": "Fm-3m", "cell": {"a": 4.634}, "sites": [["Hf", "4a", 0, 0, 0], ["C", "4b", 0.5, 0.5, 0.5]]}}, "values": {"volume_Å3_per_atom": 12.41, "density_g_per_cm3": 12.75, "formation_energy_eV_per_atom": -1.024, "band_gap_eV": 0.0, "magnetic_order": "none"}, "notes_on_the_results": {"notes": ["Relaxed HfC: space group Fm-3m, 2 atoms in the primitive cell, 12.41 Å³ per atom, 12.75 g/cm³", "Neighbours: Hf has 6 C at 2.32 Å and 12 Hf at 3.27 Å [HfC₆ octahedron]. C has 6 Hf at 2.32 Å.", "Formation energy: −1.024 eV per atom, from hcp Hf (space group P6_3/mmc) and graphite (space group P6_3/mmc).", "Magnetism: no moments. No lower state came from starting with parallel spins.", "Band gap (vdW-DF3-opt2): none, so it is a metal. Its electrons could fill whole bands, but these overlap the next by at least 1.45 eV. The density of states at the Fermi level, averaged over about 0.1 eV, is 0.14 per eV per atom."]}, "run_times": {"this_calculation": ["VASP, vdW-DF3-opt2 single point, 3 runs (2 atoms, light settings): from 12 s (12×12×12 k-mesh) to 28 s (12×12×12 k-mesh, spin-polarised) on 16 vCPUs (AMD EPYC), summing to 55 s.", "The learned potential PET-OMat, finite-difference Hessian to precondition DFT's relaxation, 2 runs (2 atoms): 10 s each on 4 vCPUs (AMD EPYC).", "VASP, vdW-DF3-opt2 relaxation, 2 runs (2 atoms, 3 steps): 38 s (16×16×16 k-mesh) and 7.7 min (12×12×12 k-mesh) on 16 vCPUs (AMD EPYC).", "VASP, vdW-DF3-opt2 single point with band energies (2 atoms, 12×12×12 k-mesh, bands at 145 k-points): 25 s on 16 vCPUs (AMD EPYC).", "Together these used 2.6 vCPU-hours."]}}